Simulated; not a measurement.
{"formula": "NbVCP", "space_group": "P6_3mc", "property": "plasma frequency and Fermi velocity", "method": {"name": "r²SCAN", "program": "The DFT code and BoltzTraP2 26.3.1", "known_error": "In our tests on 28 metals, its plasma frequencies missed the measured ones by 13% in the median and were mostly too high, most of all in the magnets Fe and FeSn, at 1.7 and 2.6 times the measured."}, "notes": ["BoltzTraP2 interpolated the bands from 15264 irreducible k-points. The sums over the Fermi surface are at 300 K, without spin–orbit coupling. The plasma frequency is Drude's, unscreened. All electrons are taken to have one mean free path λ, which isn't calculated. Correlations that make electrons heavier are left out."], "values": {"plasma_frequency_eV": 4.29, "rms_fermi_velocity_1e5_m_per_s": 4.69, "resistivity_times_mean_free_path_1e-16_ohm_m2": 13.0, "lowest_plasma_frequency_eV": 4.14, "highest_plasma_frequency_eV": 4.57, "resistivity_times_mean_free_path_along_best_axis_1e-16_ohm_m2": 12.2, "resistivity_times_mean_free_path_along_worst_axis_1e-16_ohm_m2": 13.4}, "structure": {"cell": {"a": 3.199, "c": 11.154}, "sites": [["Nb", "2b", "1/3", "2/3", 0], ["V", "2b", "1/3", "2/3", 0.3017], ["C", "2a", 0, 0, 0.3906], ["P", "2b", "1/3", "2/3", 0.6582]], "relaxed_in": "r²SCAN", "starting_structure": "a calculated one from the Open Quantum Materials Database"}, "ground_state": {"method": "r²SCAN", "program": "dft", "energy_above_hull_meV_per_atom": 49, "magnetic_order": "none"}, "notes_on_the_results": {"notes": ["The plasma frequency is 4.14 eV in the ab plane and 4.57 along c, with a root mean square of 4.29. On their own k-mesh, these sums have 0.39 states per eV and atom at the Fermi level.", "The resistivity times λ is 13.4 × 10⁻¹⁶ Ω m² in the ab plane and 12.2 along c, with a harmonic mean of 13.0."]}, "run_times": {"this_property": ["r²SCAN single point with band energies, 2 runs (8 atoms, 576 k-points): 15 s (bands at 81 k-points) and 20 s (bands at 192 k-points) on 4 vCPUs (AMD EPYC).", "r²SCAN single point with band energies, 21 runs (8 atoms, 576 k-points): from 10 s (bands at 320 k-points) to 30 s (bands at 2,181 k-points) on 16 vCPUs (AMD EPYC), summing to 6.8 min.", "BoltzTraP2, band interpolation and Boltzmann transport, 5 runs (8 atoms, 5 bands): from 4 s (81 irreducible k-points) to 76 s (2,700 irreducible k-points) on 4 vCPUs (Intel Xeon), summing to 1.8 min.", "BoltzTraP2, band interpolation and Boltzmann transport, 2 runs (8 atoms, 5 bands): 10 min (7,644 irreducible k-points) and 36 min (15,264 irreducible k-points) on 32 vCPUs.", "Together these used 27 vCPU-hours."]}}